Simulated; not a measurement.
{"material": "amorphous Sc₀.₉Al₀.₁O₁.₅ on Si", "family": "amorphous insulators on silicon, germanium and other cubic channels", "design": {"channel": "Si", "host": "Sc", "guest": "Al", "share": 0.1, "nitrogen": 0}, "what": "one periodic stack of amorphous Sc₀.₉Al₀.₁O₁.₅ and Si(001), with two interfaces", "formula": "Al5Sc43O88Si88", "method": "A stack is periodic, with two abrupt interfaces on Si(001), and has no native oxide, interlayer, hydrogen or fixed charge. The insulator has just enough extra anions to take the electrons of the faces' cut bonds. The insulator was melted and quenched between the faces by the learned potential PET-MAD, with every mass set to 25 u, under restraints that keep the channel whole, its back bonds free of anions, the anions apart and the film unpolarised. Then r²SCAN relaxed it for up to about eight steps at one k-point, with the channel's inner planes held, and lined up the two sides by the potentials at their atoms. The insulator's edges are medians over 6 cells of the glass alone, which PET-MAD quenched and r²SCAN relaxed. They are from PBE0 with 1/ε∞ of exact exchange, in one snapshot of PET-MAD's zero-point and 300 K vibrations. The channel's edges are HSE06's at r²SCAN's lattice, with the valence edge raised as spin–orbit coupling raises r²SCAN's. The code is our DFT code, but for the channel's lattice and spin–orbit shift and the glass's ε∞, which are VASP's.", "check_against_measurements": {"summary": "This method failed its check, against internal photoemission from one group on 12 channels and photoemission from seven groups on silicon. Between channels, a change in the insulator's conduction edge over the channel's valence edge was 0.68 eV off (root mean square), where 0.5 was allowed and predicting no change gives 0.70. A change of insulator was 0.69 eV off for electrons, against 0.64, and 0.87 for holes, against 0.92. Without silica, both were about twice as far off as predicting no change. Against internal photoemission, the conduction edges of insulators other than silica lay 0.5 eV too low on silicon, on average, and 0.5 eV too high on germanium. Barriers for holes were 0.7 eV too high on average, and Al₂O₃'s and HfO₂'s on silicon 0.9 to 2.3 eV too high. Nine of the alloy channels weren't compared, SiGe among them. The channel's gap, which the barrier for electrons subtracts, is unchecked, as are the density, the permittivity and the bonds.", "properties": {}}, "caveats": ["The potential feels no long-range field, and it sets where the ions near the interface end up, and so the interface's dipole. Melting eight pairs again in r²SCAN moved their mean barriers by up to 0.7 eV, and the standard errors leave that out.", "A stack has a gap if r²SCAN gives it over 0.3 eV at its one k-point. The others are averaged in, and the mean is unsound if they are the majority.", "By our own rule, a cell is partly crystallised if its cations' strongest Bragg peak is over half a perfect crystal's. Glassy ones have 0.15 to 0.4 of it, and some lie between.", "The hybrid's gaps of these glasses can miss those of real films by about 2 eV either way. Silica's is 9.9 eV against a measured 8.9 (Afanas'ev and Stesmans, 2000)."], "against_photoemission": "This very pair wasn't compared. In the check's Sc₂O₃ on Si, the insulator's conduction edge over the channel's valence edge is 0.33 eV below one group's measured value, and the barrier for holes is 0.51 eV above what follows from that group's gap of the insulator. This design may miss by another amount.", "this_stack": {"electron_barrier_ev": 1.436, "hole_barrier_ev": 3.406, "r2scan_gap_at_one_k_point_ev": 1.19}, "mean_of_all_stacks": {"electron_barrier_ev": 1.549, "hole_barrier_ev": 3.294, "percent_with_a_gap": 100.0}, "partly_crystallised": false, "strongest_bragg_peak_of_the_cations": 0.263, "mean_atom_of_the_channel_faces": {"bonds_to_insulator_anions": 2.0, "bonds_to_insulator_cations": 0.0, "bonds_along_the_face": 0.0, "share_with_under_four_bonds": 0.0}, "largest_force_left_ev_angstrom": 0.588, "quench_ps": 14.1, "structure_from_learned_potential": {"lattice_angstrom": [[10.88, 0.0, 0.0], [0.0, 10.88, 0.0], [0.0, 0.0, 31.065]], "sites_fractional": [["Si", 0.9887, 0.9824, 0.4381], ["Si", 0.277, 0.2688, 0.4423], ["Si", 0.0376, 0.5244, 0.4368], ["Si", 0.2411, 0.73, 0.4337], ["Si", 0.5339, 0.017, 0.4448], ["Si", 0.7281, 0.2408, 0.4414], ["Si", 0.4775, 0.4849, 0.4409], ["Si", 0.7754, 0.7771, 0.4381], ["Si", 0.137, 0.3746, 0.3949], ["Si", 0.3822, 0.1212, 0.3995], ["Si", 0.1283, 0.8755, 0.3937], ["Si", 0.3778, 0.6196, 0.3916], ["Si", 0.6224, 0.3781, 0.3959], ["Si", 0.8764, 0.1313, 0.3982], ["Si", 0.6312, 0.8806, 0.3953], ["Si", 0.8815, 0.6269, 0.3965], ["Si", 0.0028, 0.2523, 0.3525], ["Si", 0.2546, 0.0038, 0.3522], ["Si", 0.0004, 0.7517, 0.3502], ["Si", 0.2523, 0.4982, 0.3485], ["Si", 0.4999, 0.249, 0.3519], ["Si", 0.7543, 0.0059, 0.3511], ["Si", 0.5041, 0.7526, 0.3514], ["Si", 0.7513, 0.5024, 0.3525], ["Si", 0.125, 0.125, 0.3064], ["Si", 0.375, 0.375, 0.3064], ["Si", 0.125, 0.625, 0.3064], ["Si", 0.375, 0.875, 0.3064], ["Si", 0.625, 0.125, 0.3064], ["Si", 0.875, 0.375, 0.3064], ["Si", 0.625, 0.625, 0.3064], ["Si", 0.875, 0.875, 0.3064], ["Si", 0.0, 0.0, 0.2627], ["Si", 0.25, 0.25, 0.2627], ["Si", 0.0, 0.5, 0.2627], ["Si", 0.25, 0.75, 0.2627], ["Si", 0.5, 0.0, 0.2627], ["Si", 0.75, 0.25, 0.2627], ["Si", 0.5, 0.5, 0.2627], ["Si", 0.75, 0.75, 0.2627], ["Si", 0.125, 0.375, 0.2189], ["Si", 0.375, 0.125, 0.2189], ["Si", 0.125, 0.875, 0.2189], ["Si", 0.375, 0.625, 0.2189], ["Si", 0.625, 0.375, 0.2189], ["Si", 0.875, 0.125, 0.2189], ["Si", 0.625, 0.875, 0.2189], ["Si", 0.875, 0.625, 0.2189], ["Si", 0.0, 0.25, 0.1751], ["Si", 0.25, 0.0, 0.1751], ["Si", 0.0, 0.75, 0.1751], ["Si", 0.25, 0.5, 0.1751], ["Si", 0.5, 0.25, 0.1751], ["Si", 0.75, 0.0, 0.1751], ["Si", 0.5, 0.75, 0.1751], ["Si", 0.75, 0.5, 0.1751], ["Si", 0.125, 0.125, 0.1313], ["Si", 0.375, 0.375, 0.1313], ["Si", 0.125, 0.625, 0.1313], ["Si", 0.375, 0.875, 0.1313], ["Si", 0.625, 0.125, 0.1313], ["Si", 0.875, 0.375, 0.1313], ["Si", 0.625, 0.625, 0.1313], ["Si", 0.875, 0.875, 0.1313], ["Si", 0.9997, 0.9991, 0.0864], ["Si", 0.2478, 0.2524, 0.0873], ["Si", 0.9945, 0.5088, 0.0862], ["Si", 0.2557, 0.7405, 0.0872], ["Si", 0.5033, 0.9964, 0.0892], ["Si", 0.748, 0.2515, 0.0876], ["Si", 0.4992, 0.4989, 0.085], ["Si", 0.753, 0.7496, 0.0841], ["Si", 0.1189, 0.38, 0.0448], ["Si", 0.3765, 0.1199, 0.0473], ["Si", 0.1265, 0.8638, 0.046], ["Si", 0.3755, 0.6177, 0.0378], ["Si", 0.6245, 0.3731, 0.0411], ["Si", 0.8733, 0.1286, 0.0439], ["Si", 0.6236, 0.877, 0.0423], ["Si", 0.8781, 0.6316, 0.0351], ["Si", 0.9764, 0.2756, 0.0011], ["Si", 0.2717, 0.9695, 0.0072], ["Si", 0.0409, 0.739, 0.9909], ["Si", 0.2234, 0.5057, 0.9946], ["Si", 0.5147, 0.2193, 0.0011], ["Si", 0.733, 0.0225, 0.0001], ["Si", 0.4823, 0.7715, 0.9968], ["Si", 0.7657, 0.4783, 0.9948], ["O", 0.3743, 0.8747, 0.9881], ["O", 0.2545, 0.4214, 0.9511], ["O", 0.7348, 0.9081, 0.8307], ["Sc", 0.0431, 0.4876, 0.8223], ["O", 0.0782, 0.9454, 0.5666], ["O", 0.7035, 0.742, 0.4829], ["O", 0.32, 0.0169, 0.5537], ["Sc", 0.3809, 0.0181, 0.7516], ["O", 0.1003, 0.438, 0.7632], ["Sc", 0.7316, 0.8889, 0.6065], ["O", 0.7062, 0.5589, 0.854], ["Sc", 0.5603, 0.2143, 0.798], ["Al", 0.7544, 0.6817, 0.5329], ["O", 0.3689, 0.1863, 0.783], ["O", 0.5008, 0.2512, 0.55], ["O", 0.6296, 0.1307, 0.4537], ["Al", 0.1692, 0.4805, 0.7152], ["O", 0.7952, 0.0036, 0.5524], ["O", 0.801, 0.9641, 0.9596], ["Sc", 0.6918, 0.3952, 0.6264], ["O", 0.8447, 0.4922, 0.6417], ["Sc", 0.5115, 0.6638, 0.6038], ["Sc", 0.9074, 0.397, 0.5289], ["O", 0.2277, 0.2102, 0.4866], ["O", 0.4817, 0.2098, 0.8587], ["O", 0.3999, 0.7389, 0.5545], ["Sc", 0.5982, 0.6704, 0.7104], ["O", 0.4263, 0.0656, 0.6881], ["Sc", 0.2589, 0.1221, 0.6623], ["Sc", 0.4653, 0.8938, 0.6602], ["O", 0.4456, 0.8383, 0.7226], ["O", 0.6108, 0.7762, 0.653], ["O", 0.8716, 0.3735, 0.9845], ["O", 0.762, 0.317, 0.5711], ["O", 0.5701, 0.7441, 0.8494], ["O", 0.5142, 0.958, 0.4935], ["Sc", 0.0237, 0.7162, 0.8821], ["Sc", 0.0938, 0.9925, 0.9115], ["Al", 0.2576, 0.8517, 0.8274], ["Sc", 0.9321, 0.9113, 0.528], ["Sc", 0.8857, 0.1301, 0.6807], ["O", 0.0059, 0.9815, 0.6939], ["O", 0.5114, 0.3098, 0.6497], ["O", 0.8768, 0.0189, 0.627], ["O", 0.0869, 0.464, 0.6662], ["Al", 0.9424, 0.3872, 0.6683], ["O", 0.7447, 0.2212, 0.6475], ["Sc", 0.0769, 0.0011, 0.7552], ["Sc", 0.1549, 0.1078, 0.5318], ["O", 0.7692, 0.1666, 0.7949], ["Sc", 0.7813, 0.7217, 0.8282], ["O", 0.0551, 0.2261, 0.9609], ["O", 0.2048, 0.1189, 0.7249], ["O", 0.989, 0.4547, 0.4781], ["O", 0.0187, 0.2317, 0.5533], ["O", 0.4481, 0.5291, 0.8787], ["Sc", 0.9543, 0.6323, 0.6072], ["Sc", 0.1192, 0.3561, 0.6012], ["Al", 0.7441, 0.4022, 0.8469], ["O", 0.9403, 0.0517, 0.8809], ["O", 0.2927, 0.3739, 0.7171], ["O", 0.7393, 0.018, 0.7052], ["O", 0.2198, 0.9634, 0.6384], ["Sc", 0.4709, 0.4245, 0.7022], ["O", 0.3302, 0.7824, 0.4706], ["Sc", 0.4935, 0.0675, 0.5515], ["O", 0.5518, 0.0234, 0.7848], ["Sc", 0.2349, 0.2158, 0.9518], ["O", 0.8896, 0.7458, 0.5556], ["O", 0.3796, 0.3755, 0.4541], ["O", 0.1284, 0.5619, 0.8759], ["Sc", 0.7312, 0.3602, 0.7432], ["O", 0.7004, 0.5226, 0.9513], ["Sc", 0.2558, 0.6185, 0.6425], ["O", 0.2023, 0.1427, 0.8956], ["O", 0.0403, 0.0216, 0.4858], ["Sc", 0.2057, 0.272, 0.7677], ["Sc", 0.7945, 0.9422, 0.8962], ["Sc", 0.8619, 0.1649, 0.5861], ["O", 0.2338, 0.3473, 0.8364], ["O", 0.6453, 0.75, 0.5674], ["O", 0.903, 0.3724, 0.833], ["O", 0.1363, 0.8591, 0.8649], ["O", 0.2283, 0.8926, 0.771], ["O", 0.2724, 0.4766, 0.6014], ["Sc", 0.6025, 0.614, 0.9087], ["Sc", 0.591, 0.1882, 0.91], ["O", 0.8437, 0.7655, 0.8872], ["Sc", 0.329, 0.7202, 0.7487], ["O", 0.6305, 0.1303, 0.9822], ["O", 0.9121, 0.9231, 0.7658], ["O", 0.0369, 0.8123, 0.9446], ["O", 0.9891, 0.2519, 0.6388], ["Sc", 0.4909, 0.6033, 0.8214], ["O", 0.8832, 0.7846, 0.6469], ["O", 0.5609, 0.4811, 0.5857], ["O", 0.4417, 0.2391, 0.955], ["O", 0.6557, 0.4857, 0.7043], ["O", 0.1178, 0.7279, 0.6152], ["O", 0.0709, 0.1513, 0.7966], ["O", 0.8849, 0.8757, 0.457], ["O", 0.5691, 0.0042, 0.6131], ["O", 0.6454, 0.3851, 0.8006], ["O", 0.8895, 0.3086, 0.7144], ["Sc", 0.0344, 0.9065, 0.6333], ["O", 0.1306, 0.6188, 0.9803], ["O", 0.4717, 0.5934, 0.7547], ["O", 0.3286, 0.7085, 0.8146], ["O", 0.205, 0.0315, 0.966], ["O", 0.1346, 0.6343, 0.4512], ["O", 0.7592, 0.3091, 0.4864], ["O", 0.5854, 0.2537, 0.7305], ["O", 0.5261, 0.5437, 0.4864], ["Sc", 0.6286, 0.3985, 0.5285], ["O", 0.0101, 0.4843, 0.5743], ["Sc", 0.314, 0.1632, 0.8461], ["Sc", 0.2772, 0.4636, 0.8854], ["Sc", 0.5465, 0.928, 0.8449], ["Sc", 0.4855, 0.7551, 0.5014], ["O", 0.5345, 0.729, 0.951], ["O", 0.3631, 0.7706, 0.6304], ["Sc", 0.7397, 0.9969, 0.7745], ["Sc", 0.9191, 0.1827, 0.8332], ["O", 0.7676, 0.5255, 0.5311], ["O", 0.3593, 0.9718, 0.8395], ["Sc", 0.4094, 0.3517, 0.5969], ["O", 0.2178, 0.6324, 0.7085], ["O", 0.6182, 0.0129, 0.8953], ["O", 0.2617, 0.2326, 0.6098], ["O", 0.7192, 0.2838, 0.8836], ["Sc", 0.5943, 0.1512, 0.6743], ["O", 0.4469, 0.5687, 0.663], ["Sc", 0.8455, 0.854, 0.7078], ["O", 0.7292, 0.7521, 0.7446], ["O", 0.9552, 0.6484, 0.8234], ["Sc", 0.2601, 0.8579, 0.5816]]}, "structure_after_r2scan": {"lattice_angstrom": [[10.88, 0.0, 0.0], [0.0, 10.88, 0.0], [0.0, 0.0, 31.065]], "sites_fractional": [["Si", 0.9818, 0.9816, 0.4381], ["Si", 0.2718, 0.2703, 0.4414], ["Si", 0.0327, 0.5256, 0.4371], ["Si", 0.2352, 0.7293, 0.4322], ["Si", 0.5301, 0.0186, 0.4422], ["Si", 0.7214, 0.2424, 0.4402], ["Si", 0.4717, 0.4849, 0.4387], ["Si", 0.7708, 0.777, 0.4375], ["Si", 0.1317, 0.3759, 0.3953], ["Si", 0.3773, 0.1222, 0.3992], ["Si", 0.1232, 0.877, 0.3939], ["Si", 0.3727, 0.6205, 0.3906], ["Si", 0.6183, 0.3789, 0.3948], ["Si", 0.8732, 0.1327, 0.3987], ["Si", 0.6284, 0.8803, 0.3944], ["Si", 0.8779, 0.6268, 0.3967], ["Si", 0.0015, 0.2515, 0.3522], ["Si", 0.2522, 0.0027, 0.3519], ["Si", 0.9983, 0.7507, 0.3502], ["Si", 0.2494, 0.4957, 0.3481], ["Si", 0.4974, 0.2478, 0.3513], ["Si", 0.754, 0.0057, 0.3509], ["Si", 0.5022, 0.7512, 0.3507], ["Si", 0.7501, 0.5018, 0.3519], ["Si", 0.125, 0.125, 0.3064], ["Si", 0.375, 0.375, 0.3064], ["Si", 0.125, 0.625, 0.3064], ["Si", 0.375, 0.875, 0.3064], ["Si", 0.625, 0.125, 0.3064], ["Si", 0.875, 0.375, 0.3064], ["Si", 0.625, 0.625, 0.3064], ["Si", 0.875, 0.875, 0.3064], ["Si", 0.0, 0.0, 0.2627], ["Si", 0.25, 0.25, 0.2627], ["Si", 0.0, 0.5, 0.2627], ["Si", 0.25, 0.75, 0.2627], ["Si", 0.5, 0.0, 0.2627], ["Si", 0.75, 0.25, 0.2627], ["Si", 0.5, 0.5, 0.2627], ["Si", 0.75, 0.75, 0.2627], ["Si", 0.125, 0.375, 0.2189], ["Si", 0.375, 0.125, 0.2189], ["Si", 0.125, 0.875, 0.2189], ["Si", 0.375, 0.625, 0.2189], ["Si", 0.625, 0.375, 0.2189], ["Si", 0.875, 0.125, 0.2189], ["Si", 0.625, 0.875, 0.2189], ["Si", 0.875, 0.625, 0.2189], ["Si", 0.0, 0.25, 0.1751], ["Si", 0.25, 0.0, 0.1751], ["Si", 0.0, 0.75, 0.1751], ["Si", 0.25, 0.5, 0.1751], ["Si", 0.5, 0.25, 0.1751], ["Si", 0.75, 0.0, 0.1751], ["Si", 0.5, 0.75, 0.1751], ["Si", 0.75, 0.5, 0.1751], ["Si", 0.125, 0.125, 0.1313], ["Si", 0.375, 0.375, 0.1313], ["Si", 0.125, 0.625, 0.1313], ["Si", 0.375, 0.875, 0.1313], ["Si", 0.625, 0.125, 0.1313], ["Si", 0.875, 0.375, 0.1313], ["Si", 0.625, 0.625, 0.1313], ["Si", 0.875, 0.875, 0.1313], ["Si", 0.0005, 0.9985, 0.087], ["Si", 0.2482, 0.251, 0.0876], ["Si", 0.9939, 0.5068, 0.086], ["Si", 0.2552, 0.7412, 0.0873], ["Si", 0.5047, 0.9952, 0.0889], ["Si", 0.749, 0.2494, 0.0888], ["Si", 0.4995, 0.4987, 0.0858], ["Si", 0.7532, 0.7484, 0.0842], ["Si", 0.117, 0.3739, 0.0449], ["Si", 0.3739, 0.1176, 0.0472], ["Si", 0.125, 0.8642, 0.046], ["Si", 0.3756, 0.6168, 0.0386], ["Si", 0.6234, 0.3688, 0.0435], ["Si", 0.8729, 0.1264, 0.045], ["Si", 0.6256, 0.876, 0.0416], ["Si", 0.8742, 0.6266, 0.0347], ["Si", 0.9739, 0.2683, 0.0007], ["Si", 0.2719, 0.9662, 0.0064], ["Si", 0.037, 0.7345, 0.9934], ["Si", 0.2211, 0.5055, 0.9977], ["Si", 0.5144, 0.2191, 0.0029], ["Si", 0.7339, 0.0246, 0.0003], ["Si", 0.4825, 0.77, 0.9981], ["Si", 0.7613, 0.4672, 0.9964], ["O", 0.3748, 0.8718, 0.9877], ["O", 0.2493, 0.4218, 0.9535], ["O", 0.731, 0.9107, 0.8292], ["Sc", 0.0288, 0.5067, 0.8225], ["O", 0.0558, 0.9572, 0.571], ["O", 0.6992, 0.741, 0.4825], ["O", 0.2936, 0.015, 0.5478], ["Sc", 0.3699, 0.0372, 0.7508], ["O", 0.0886, 0.4535, 0.7644], ["Sc", 0.6897, 0.9089, 0.5986], ["O", 0.7091, 0.5612, 0.8653], ["Sc", 0.5621, 0.2217, 0.7999], ["Al", 0.7454, 0.6822, 0.5332], ["O", 0.3674, 0.2008, 0.7861], ["O", 0.4822, 0.2588, 0.5484], ["O", 0.6246, 0.1319, 0.4541], ["Al", 0.1533, 0.4921, 0.7153], ["O", 0.7877, 0.0142, 0.5545], ["O", 0.8045, 0.9797, 0.958], ["Sc", 0.6789, 0.3932, 0.6213], ["O", 0.8225, 0.4944, 0.6413], ["Sc", 0.4963, 0.6618, 0.5987], ["Sc", 0.8966, 0.3985, 0.5289], ["O", 0.2189, 0.2145, 0.486], ["O", 0.4848, 0.2217, 0.8611], ["O", 0.3865, 0.7318, 0.5503], ["Sc", 0.5645, 0.6986, 0.7121], ["O", 0.4136, 0.0819, 0.6863], ["Sc", 0.2227, 0.1204, 0.6633], ["Sc", 0.4355, 0.915, 0.6555], ["O", 0.4169, 0.849, 0.7185], ["O", 0.6181, 0.815, 0.6551], ["O", 0.8712, 0.3681, 0.9831], ["O", 0.7502, 0.3128, 0.5686], ["O", 0.5596, 0.7471, 0.8473], ["O", 0.5047, 0.959, 0.4908], ["Sc", 0.0198, 0.7344, 0.8853], ["Sc", 0.0822, 0.0288, 0.9144], ["Al", 0.2381, 0.8778, 0.8292], ["Sc", 0.9208, 0.9152, 0.5298], ["Sc", 0.8639, 0.1308, 0.6855], ["O", 0.0466, 0.0493, 0.681], ["O", 0.5044, 0.3322, 0.6509], ["O", 0.8438, 0.9955, 0.6367], ["O", 0.0669, 0.4659, 0.6676], ["Al", 0.921, 0.3918, 0.6685], ["O", 0.728, 0.2204, 0.6446], ["Sc", 0.069, 0.0298, 0.7498], ["Sc", 0.1384, 0.1144, 0.5305], ["O", 0.7529, 0.1646, 0.794], ["Sc", 0.7671, 0.7239, 0.8365], ["O", 0.0497, 0.2066, 0.9612], ["O", 0.2137, 0.1361, 0.7295], ["O", 0.9821, 0.459, 0.4791], ["O", 0.005, 0.2377, 0.5545], ["O", 0.425, 0.537, 0.88], ["Sc", 0.9476, 0.6371, 0.6089], ["Sc", 0.1029, 0.3596, 0.6032], ["Al", 0.7398, 0.4095, 0.8511], ["O", 0.9317, 0.0705, 0.8789], ["O", 0.2835, 0.3948, 0.7192], ["O", 0.6964, 0.0469, 0.7048], ["O", 0.2381, 0.9571, 0.6369], ["Sc", 0.4621, 0.4441, 0.7045], ["O", 0.3254, 0.7845, 0.4684], ["Sc", 0.4627, 0.0751, 0.544], ["O", 0.54, 0.0281, 0.7847], ["Sc", 0.24, 0.22, 0.9578], ["O", 0.876, 0.7499, 0.5579], ["O", 0.3759, 0.3755, 0.4538], ["O", 0.1162, 0.5717, 0.8767], ["Sc", 0.7196, 0.3893, 0.7473], ["O", 0.6797, 0.4998, 0.9544], ["Sc", 0.2501, 0.6283, 0.6428], ["O", 0.2036, 0.1671, 0.8988], ["O", 0.0307, 0.0198, 0.4867], ["Sc", 0.2019, 0.2908, 0.7711], ["Sc", 0.7897, 0.958, 0.8949], ["Sc", 0.8495, 0.1704, 0.59], ["O", 0.2282, 0.3558, 0.8361], ["O", 0.6293, 0.7522, 0.5648], ["O", 0.8916, 0.3867, 0.83], ["O", 0.1211, 0.8854, 0.8678], ["O", 0.2108, 0.9151, 0.7724], ["O", 0.263, 0.48, 0.6052], ["Sc", 0.584, 0.5979, 0.9129], ["Sc", 0.5934, 0.1929, 0.9118], ["O", 0.8402, 0.7819, 0.8902], ["Sc", 0.2984, 0.7415, 0.7491], ["O", 0.6292, 0.1309, 0.9831], ["O", 0.8952, 0.9665, 0.7401], ["O", 0.0298, 0.8063, 0.9474], ["O", 0.9656, 0.2588, 0.6382], ["Sc", 0.4496, 0.6249, 0.8233], ["O", 0.9119, 0.7711, 0.656], ["O", 0.5441, 0.4823, 0.5828], ["O", 0.4441, 0.2454, 0.9565], ["O", 0.6381, 0.5215, 0.7159], ["O", 0.118, 0.7325, 0.6107], ["O", 0.0522, 0.1688, 0.793], ["O", 0.8783, 0.8758, 0.4573], ["O", 0.5301, 0.9995, 0.6004], ["O", 0.6397, 0.3954, 0.8059], ["O", 0.863, 0.316, 0.7142], ["Sc", 0.0282, 0.9096, 0.6354], ["O", 0.1288, 0.6164, 0.9824], ["O", 0.4404, 0.6181, 0.7571], ["O", 0.2993, 0.7308, 0.8166], ["O", 0.2119, 0.0312, 0.9643], ["O", 0.1312, 0.6342, 0.4518], ["O", 0.749, 0.316, 0.4847], ["O", 0.5711, 0.2843, 0.7334], ["O", 0.5209, 0.5449, 0.4844], ["Sc", 0.6128, 0.4011, 0.5249], ["O", 0.9979, 0.4877, 0.5756], ["Sc", 0.3177, 0.1752, 0.8489], ["Sc", 0.2575, 0.4647, 0.8879], ["Sc", 0.5393, 0.9334, 0.8442], ["Sc", 0.4792, 0.7547, 0.4983], ["O", 0.537, 0.7282, 0.9523], ["O", 0.361, 0.7702, 0.6258], ["Sc", 0.7244, 0.9891, 0.77], ["Sc", 0.8991, 0.1963, 0.8313], ["O", 0.7545, 0.526, 0.5338], ["O", 0.3521, 0.9852, 0.8418], ["Sc", 0.3952, 0.352, 0.5979], ["O", 0.2007, 0.6445, 0.7069], ["O", 0.6116, 0.0191, 0.8943], ["O", 0.245, 0.2342, 0.6117], ["O", 0.7285, 0.2762, 0.8821], ["Sc", 0.5777, 0.1746, 0.6808], ["O", 0.4475, 0.5888, 0.6639], ["Sc", 0.7874, 0.8645, 0.6911], ["O", 0.6961, 0.7967, 0.7419], ["O", 0.9414, 0.6649, 0.8244], ["Sc", 0.2503, 0.8528, 0.5787]]}, "definitions": "The barrier for holes is the channel's valence edge less the insulator's, and that for electrons is the insulator's conduction edge less the channel's. By our own rule, the glass's valence edge passes over one filled level for every 20 anions, which in oxides usually puts it 0.2 to 0.7 eV under the highest, and with nitrogen can put it further. Its conduction edge passes over up to as many empty levels that are spread over fewer than ten atoms.", "run_times": ["r²SCAN and HSE06 on the channel's crystal in our DFT code (8 atoms): 26 s on 16 vCPUs (Intel Xeon).", "melt, quench and vibrations of the glass with PET-MAD, 6 runs (105 atoms): 1,690 to 1,758 s each on 4 vCPUs (AMD EPYC).", "r²SCAN relaxation of the glass in our DFT code, 6 runs (105 atoms): 90 to 302 s each on 16 vCPUs (AMD EPYC, Intel Xeon).", "levels of the glass in our DFT code, once with HSE06 and twice with dielectric-dependent PBE0, 6 runs (105 atoms): 228 to 776 s each on 16 vCPUs (AMD EPYC, Intel Xeon).", "melt and quench of the insulator on the channel with PET-MAD, 10 runs (224 atoms): 594 to 1,615 s each on 16 vCPUs (AMD EPYC, Intel Xeon).", "r²SCAN relaxation of the stack in our DFT code, 10 runs (224 atoms): 100 to 568 s each on 16 vCPUs (AMD EPYC, Intel Xeon)."]}